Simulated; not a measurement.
{"formula": "Ta(PO4)2", "space_group": "Pnma", "property": "relaxed structure and formation energy", "method": {"name": "r²SCAN", "program": "dft", "known_error": "On oxides and halides in our tests, it missed measured formation enthalpies by 0.07 eV per atom and volumes by 1% on average. Its competing phases and elements may have used any of our builds. Put on one zero, their energies agreed within 0.13 meV per atom in nine of ten, but about one magnetic run in fifty ended in another state."}, "notes": ["The values with spin–orbit coupling rest on a further run, with no atom moved and the spins started along c. All the others leave it out.", "The hull is built from a list of measured and predicted phases of these elements, in the same method. Most of those were relaxed by a learned potential and then loosely by DFT, which in a few left the potential's cell as it was.", "In our tests the cohesive energies of 22 transition metals missed by 0.4 eV per atom on average, and a compound carries its elements' errors in proportion.", "A label such as P1 counts that element's sites, in the structure's order.", "The formation energy is relative to bcc Ta, black P (measured enthalpies usually start from red P or else from white P, which lies higher) and O₂ molecules.", "Where the moments lie on non-metals, the gap in r²SCAN can be far narrower than a hybrid functional's.", "r²SCAN can choose the wrong magnetic order, or give one to a crystal that really has none."], "caution": "Some of these results are doubtful; see the notes after them.", "structure": {"cell": {"a": 15.151, "b": 5.256, "c": 7.567}, "sites": [["Ta", "4c", 0.1168, 0.25, 0.1563], ["P", "4c", 0.0111, 0.25, 0.7601], ["P", "4c", 0.3057, 0.25, 0.4041], ["O", "4c", 0.0324, 0.25, 0.9607], ["O", "4c", 0.0922, 0.25, 0.6484], ["O", "4c", 0.2114, 0.25, 0.3281], ["O", "4c", 0.3757, 0.25, 0.2569], ["O", "8d", 0.0501, 0.5168, 0.2711], ["O", "8d", 0.1841, 0.512, 1.0179]], "relaxed_in": "r²SCAN", "before_relaxation": {"source": "a calculated one from the Alexandria database", "space_group": "Pnma", "cell": {"a": 15.591, "b": 5.297, "c": 7.831}, "sites": [["Ta", "4c", 0.1242, 0.25, 0.1347], ["P", "4c", 0.0018, 0.25, 0.764], ["P", "4c", 0.3072, 0.25, 0.3844], ["O", "4c", 0.0381, 0.25, 0.9494], ["O", "4c", 0.0725, 0.25, 0.6318], ["O", "4c", 0.2156, 0.25, 0.3043], ["O", "4c", 0.3784, 0.25, 0.2509], ["O", "8d", 0.059, 0.5167, 0.25], ["O", "8d", 0.1877, 0.5127, 0.9996]]}}, "values": {"formation_energy_eV_per_atom": -2.358, "energy_above_hull_meV_per_atom": 106, "cohesive_energy_eV_per_atom": 5.76, "band_gap_eV": 0.43, "gap_is_direct": true, "least_direct_gap_eV": 0.43, "density_g_per_cm3": 4.09, "volume_Å3_per_atom": 13.69, "magnetic_order": "ferromagnetic", "kind_of_order_is_decided_in_this_method": false, "net_moment_μB_per_formula_unit": 1.0, "formation_energy_with_spin_orbit_eV_per_atom": -2.356, "band_gap_with_spin_orbit_eV": 0.43, "dimensions_of_bonding": 3, "is_polar": false, "nearest_neighbours_Å": {"P–O": 1.49, "Ta–O": 1.93}, "neighbours": {"Ta": "6 O at 1.93 to 2.01 Å [TaO₆ octahedron, angles 86 to 95°]", "P1 and P2": "4 O at 1.49 to 1.55 Å", "O1, O3, O5 and O6": "1 P at 1.53 to 1.55 Å and 1 Ta at 1.93 to 2.01 Å (P–O–Ta 145 to 160°)", "O2 and O4": "1 P at 1.49 to 1.54 Å"}, "lowest_mixture_of_other_formulas": [{"formula": "TaO(PO4)", "space_group": "Pnma", "share_of_atoms": 0.636, "formation_energy_eV_per_atom": -2.812, "structure_is_from": "the Materials Project"}, {"formula": "P2O5", "space_group": "Pnma", "share_of_atoms": 0.318, "formation_energy_eV_per_atom": -2.118, "structure_is_from": "the Materials Project"}, {"formula": "O2", "space_group": "C2/m", "share_of_atoms": 0.045, "formation_energy_eV_per_atom": -0.028, "structure_is_from": "the Materials Project"}], "energy_above_that_mixture_meV_per_atom": 106}, "notes_on_the_results": {"notes": ["DFT reaches this structure both by itself and after a learned potential has taken the relaxation's first steps. No distortion of lower symmetry was looked for, except any that an order of spins or orbitals brings, so the crystal may be unstable against one.", "The lowest orders that were compared lie within 1 meV per magnetic atom of each other, so in this method the crystal would order only below about 10 K, if at all, unless other pairs of spins couple more strongly.", "Through its 6 O, Ta shares corners with 6 P. Through its 4 O, each P shares corners with 3 Ta.", "The magnetic order is undecided, since the lowest states are too close to rank with confidence.", "The band gap is direct, at the zone-boundary point k = (0, 0.5, 0). Both edges of the gap belong to the minority spin. Here k is in the reciprocal axes of the conventional cell."]}, "run_times": {"relaxation_and_ground_state": ["The learned potential PET-MAD, first guess at the structure, which DFT may not use (44 atoms): 19 s on 4 vCPUs (AMD EPYC).", "r²SCAN single point, 60 runs: from 8 s (44 atoms, 24 k-points, spin-polarised) to 1.8 min (88 atoms, 16 k-points, spin-polarised, light settings) on 16 vCPUs, summing to 39 min.", "r²SCAN single point (44 atoms, 12 k-points, spin-polarised): 43 s on 4 vCPUs (Intel Xeon).", "r²SCAN relaxation, 5 runs: from 23 s (44 atoms, 64 k-points, 2 steps) to 1.9 min (88 atoms, 16 k-points, spin-polarised, 9 steps) on 16 vCPUs, summing to 5.0 min.", "r²SCAN single point with band energies, 5 runs (44 atoms, spin-polarised): from 12 s (24 k-points, bands at 16 k-points) to 2.1 min (64 k-points, bands at 73 k-points) on 16 vCPUs, summing to 4.0 min.", "r²SCAN+SOC single point with band energies (44 atoms, 24 k-points, bands at 16 k-points): 84 s on 16 vCPUs (Intel Xeon).", "Together these used 13 vCPU-hours."]}}